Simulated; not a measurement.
{"material": "amorphous Al₀.₆Mg₀.₄O₁.₃ on GaN", "family": "amorphous insulators on GaN and silicon carbide", "design": {"channel": "GaN", "host": "Al", "guest": "Mg", "share": 0.4, "nitrogen": 0}, "what": "one cell of amorphous Al₀.₆Mg₀.₄O₁.₃", "formula": "Al34Mg23O74", "method": "Quenched from the melt with the learned potential PET-MAD, which also gave the vibrations, and relaxed with its cell in r²SCAN (our DFT code). The gap with vibrations is from one snapshot, so its difference from the gap at rest is noisy. A gap is at Γ. It passes over one filled level for every 20 anions, and up to as many empty ones that are spread over fewer than ten atoms. The optical permittivity is from r²SCAN in VASP.", "check_against_measurements": {"summary": "Barriers for holes were compared with 18 photoemission values from three groups, mostly of simple oxides on GaN. A change of insulator within one group's values was 0.63 eV off, against 1.03 eV for predicting no change, but among the metal oxides alone it was hardly better than predicting no change. Barriers for electrons failed the same check (1.6 eV off, no better than no change), and oxynitrides, the interface's own dipole and the other properties are unchecked.", "properties": {"barrier for holes": {"bar": "missed, with an error in a change of 0.63 eV, where 0.5 was allowed and predicting no change gives 1.03", "least_change_taken_as_resolved": "0.65 eV"}}, "failed": {"barrier for electrons": "an error in a change of 1.63 eV, against a bar of 0.50 and 1.60 for predicting no change"}}, "known_limit": "Against 12 measured cases on GaN and SiC, ten of this method's conduction edges were within about 0.8 eV, as often high as low. MgO's was about 3 eV too low, and that of an oxide of Al and Ti 1.5 eV too high. So a change in the barrier for electrons between insulators was no better than predicting none.", "caveats": ["By our own rule, a cell is partly crystallised if its cations' strongest Bragg peak is over half a perfect crystal's. Glassy ones have 0.15 to 0.4 of it, and some lie between.", "The hybrid's gaps of these glasses can miss those of real films by about 2 eV either way. Silica's is 9.9 eV against a measured 8.9 (Afanas'ev and Stesmans, 2000), and MgO's barriers on GaN are 2.3 eV for holes and 0.1 for electrons, against a measured 1.2 and 2.8 (Supardan and colleagues, 2019)."], "quench_ps": 13.8, "partly_crystallised": false, "density_g_cm3": 2.78, "optical_permittivity_zz": 2.645, "gap_ev": {"r2scan": 3.975, "hse06": 5.029, "dielectric_dependent_pbe0": 7.022, "dielectric_dependent_pbe0_with_vibrations": 6.834}, "cations": {"Al": {"anions_around": 4.206, "median_bond_angstrom": 1.775}, "Mg": {"anions_around": 4.522, "median_bond_angstrom": 2.024}}, "largest_force_left_ev_angstrom": 0.042, "structure_from_learned_potential": {"lattice_angstrom": [[11.671, 0.0, 0.0], [0.0, 11.671, 0.0], [0.0, 0.0, 11.671]], "sites_fractional": [["O", 0.7376, 0.4533, 0.3679], ["O", 0.386, 0.6973, 0.6347], ["O", 0.0153, 0.3961, 0.9908], ["Al", 0.3622, 0.1382, 0.3773], ["Al", 0.6455, 0.8552, 0.8846], ["Mg", 0.6294, 0.7685, 0.6654], ["O", 0.9846, 0.9339, 0.054], ["O", 0.9022, 0.0005, 0.5272], ["Al", 0.007, 0.163, 0.7552], ["O", 0.6555, 0.0671, 0.5932], ["Al", 0.927, 0.159, 0.2432], ["Mg", 0.3779, 0.8483, 0.7568], ["O", 0.2996, 0.0021, 0.8106], ["Al", 0.2272, 0.7336, 0.6062], ["Mg", 0.0158, 0.8014, 0.9261], ["O", 0.9869, 0.5184, 0.3741], ["Mg", 0.952, 0.8323, 0.5684], ["Mg", 0.8515, 0.5466, 0.4712], ["O", 0.7813, 0.8683, 0.6535], ["Al", 0.5129, 0.2107, 0.934], ["Al", 0.5433, 0.6402, 0.3375], ["Al", 0.0128, 0.3694, 0.362], ["O", 0.4392, 0.5446, 0.7865], ["Mg", 0.1116, 0.1657, 0.4954], ["O", 0.3395, 0.1057, 0.2309], ["O", 0.9946, 0.6087, 0.0989], ["Al", 0.0503, 0.6119, 0.6944], ["O", 0.6112, 0.1446, 0.8379], ["O", 0.2381, 0.8787, 0.6497], ["O", 0.8645, 0.1014, 0.7459], ["O", 0.9542, 0.5198, 0.626], ["O", 0.7378, 0.4031, 0.1286], ["O", 0.2392, 0.5042, 0.9197], ["O", 0.0564, 0.0921, 0.8763], ["O", 0.7675, 0.966, 0.8781], ["Mg", 0.2958, 0.7333, 0.276], ["O", 0.3374, 0.737, 0.8765], ["Al", 0.7242, 0.2609, 0.0774], ["Mg", 0.0439, 0.692, 0.4118], ["Al", 0.9657, 0.9941, 0.3912], ["O", 0.8752, 0.7161, 0.4592], ["O", 0.0736, 0.7143, 0.5829], ["Al", 0.4602, 0.5445, 0.0989], ["Al", 0.8601, 0.9477, 0.7586], ["O", 0.0938, 0.3734, 0.2319], ["O", 0.9976, 0.6365, 0.8335], ["O", 0.7237, 0.9028, 0.4061], ["O", 0.7111, 0.1617, 0.3908], ["O", 0.6403, 0.8777, 0.0296], ["Al", 0.9564, 0.3713, 0.6094], ["O", 0.7647, 0.4956, 0.883], ["Mg", 0.1358, 0.9688, 0.7588], ["O", 0.5995, 0.9929, 0.2365], ["O", 0.1545, 0.7681, 0.02], ["Al", 0.4256, 0.7412, 0.4901], ["Mg", 0.5449, 0.0546, 0.7176], ["O", 0.6765, 0.719, 0.8232], ["O", 0.411, 0.4147, 0.6105], ["Mg", 0.207, 0.9157, 0.4268], ["O", 0.9713, 0.3086, 0.745], ["O", 0.8675, 0.7868, 0.2175], ["Al", 0.7569, 0.1248, 0.8556], ["O", 0.4743, 0.5829, 0.4636], ["O", 0.5618, 0.5342, 0.9791], ["Al", 0.3076, 0.3784, 0.9711], ["O", 0.4593, 0.7649, 0.3332], ["O", 0.3693, 0.2878, 0.356], ["O", 0.4863, 0.0739, 0.4306], ["Al", 0.7603, 0.3093, 0.4126], ["Al", 0.2759, 0.9902, 0.1656], ["O", 0.5397, 0.8277, 0.533], ["O", 0.221, 0.8894, 0.2548], ["Al", 0.4506, 0.3178, 0.7232], ["Mg", 0.6682, 0.4028, 0.6218], ["O", 0.8028, 0.2349, 0.9463], ["Mg", 0.3376, 0.2797, 0.1866], ["O", 0.8165, 0.3597, 0.5508], ["Mg", 0.8914, 0.3661, 0.887], ["Mg", 0.2924, 0.0836, 0.644], ["O", 0.2758, 0.759, 0.4583], ["Al", 0.3208, 0.0222, 0.9539], ["Al", 0.703, 0.502, 0.0196], ["Al", 0.7898, 0.7752, 0.3494], ["O", 0.87, 0.015, 0.2772], ["O", 0.3846, 0.4177, 0.0953], ["O", 0.5812, 0.2635, 0.0503], ["O", 0.3983, 0.3011, 0.871], ["Mg", 0.0764, 0.5509, 0.9629], ["O", 0.7787, 0.1587, 0.1691], ["O", 0.0418, 0.1174, 0.3515], ["O", 0.9919, 0.8791, 0.7669], ["Al", 0.0825, 0.3107, 0.0921], ["Al", 0.5895, 0.5232, 0.819], ["O", 0.2233, 0.282, 0.0501], ["Al", 0.7555, 0.9694, 0.5394], ["Mg", 0.8128, 0.9026, 0.0602], ["O", 0.7433, 0.6073, 0.1191], ["O", 0.2011, 0.0422, 0.0455], ["O", 0.5892, 0.3732, 0.7652], ["Mg", 0.0696, 0.5415, 0.2268], ["O", 0.8909, 0.2857, 0.3268], ["Mg", 0.079, 0.8058, 0.1722], ["O", 0.2027, 0.6119, 0.7105], ["O", 0.6892, 0.664, 0.3301], ["O", 0.4344, 0.1759, 0.6659], ["O", 0.5411, 0.8962, 0.7788], ["O", 0.0459, 0.8718, 0.4165], ["O", 0.1158, 0.1146, 0.6592], ["O", 0.8591, 0.7585, 0.9786], ["O", 0.6153, 0.5691, 0.6591], ["Al", 0.3052, 0.5995, 0.8226], ["Al", 0.7228, 0.0621, 0.2753], ["Al", 0.4609, 0.5585, 0.6307], ["O", 0.0521, 0.3217, 0.5022], ["Al", 0.7029, 0.5185, 0.2393], ["O", 0.4433, 0.0922, 0.9925], ["O", 0.6002, 0.3104, 0.4958], ["Mg", 0.5511, 0.9159, 0.3812], ["O", 0.3618, 0.9041, 0.0597], ["O", 0.0112, 0.1766, 0.1153], ["O", 0.3686, 0.6655, 0.1183], ["O", 0.2574, 0.0784, 0.4719], ["O", 0.139, 0.6789, 0.2745], ["Al", 0.0531, 0.0623, 0.0218], ["Al", 0.5933, 0.1582, 0.4904], ["O", 0.545, 0.5353, 0.2281], ["Mg", 0.8268, 0.6527, 0.8529], ["Al", 0.8692, 0.6834, 0.1079], ["Mg", 0.4542, 0.3909, 0.4507], ["Al", 0.3041, 0.7621, 0.0203], ["Mg", 0.5259, 0.9753, 0.0918]]}, "structure_after_r2scan": {"lattice_angstrom": [[11.723, 0.202, -0.013], [0.202, 11.555, -0.111], [-0.013, -0.111, 11.735]], "sites_fractional": [["O", 0.7375, 0.453, 0.3659], ["O", 0.3894, 0.7005, 0.6362], ["O", 0.0136, 0.3959, 0.9925], ["Al", 0.3608, 0.1383, 0.3785], ["Al", 0.6401, 0.8626, 0.8784], ["Mg", 0.6327, 0.7705, 0.6631], ["O", 0.969, 0.9436, 0.0364], ["O", 0.9029, 0.003, 0.5248], ["Al", 0.0015, 0.1627, 0.7511], ["O", 0.6561, 0.0734, 0.5909], ["Al", 0.927, 0.1537, 0.2403], ["Mg", 0.3753, 0.849, 0.7597], ["O", 0.2939, 0.0038, 0.8154], ["Al", 0.2297, 0.734, 0.6063], ["Mg", 0.0141, 0.8038, 0.9301], ["O", 0.9839, 0.5164, 0.3716], ["Mg", 0.9562, 0.8337, 0.5692], ["Mg", 0.8507, 0.5471, 0.4715], ["O", 0.7832, 0.8715, 0.65], ["Al", 0.5085, 0.2084, 0.9368], ["Al", 0.5486, 0.6399, 0.3399], ["Al", 0.012, 0.3654, 0.3604], ["O", 0.4404, 0.5454, 0.7897], ["Mg", 0.1095, 0.1614, 0.4937], ["O", 0.3348, 0.1005, 0.2337], ["O", 0.0059, 0.6148, 0.1019], ["Al", 0.0547, 0.6128, 0.6946], ["O", 0.605, 0.1421, 0.8373], ["O", 0.2372, 0.8806, 0.651], ["O", 0.8609, 0.1022, 0.7452], ["O", 0.9575, 0.523, 0.6261], ["O", 0.7364, 0.4017, 0.1249], ["O", 0.2392, 0.5062, 0.9213], ["O", 0.0561, 0.0992, 0.8728], ["O", 0.7634, 0.968, 0.8725], ["Mg", 0.2998, 0.7272, 0.2793], ["O", 0.3345, 0.7395, 0.879], ["Al", 0.7227, 0.2575, 0.0769], ["Mg", 0.044, 0.6856, 0.4139], ["Al", 0.9668, 0.9903, 0.39], ["O", 0.8758, 0.7162, 0.4666], ["O", 0.0783, 0.7118, 0.5825], ["Al", 0.4623, 0.5433, 0.0998], ["Al", 0.8594, 0.9473, 0.7572], ["O", 0.0957, 0.3666, 0.2333], ["O", 0.0001, 0.6358, 0.8339], ["O", 0.7262, 0.9054, 0.4057], ["O", 0.7128, 0.1626, 0.3876], ["O", 0.6347, 0.8876, 0.0223], ["Al", 0.9565, 0.3735, 0.6089], ["O", 0.7636, 0.4968, 0.882], ["Mg", 0.1341, 0.9691, 0.7601], ["O", 0.6019, 0.9912, 0.2365], ["O", 0.1538, 0.7743, 0.0248], ["Al", 0.4287, 0.743, 0.4922], ["Mg", 0.5423, 0.0565, 0.7104], ["O", 0.6839, 0.7281, 0.8186], ["O", 0.4108, 0.4176, 0.6119], ["Mg", 0.2068, 0.9142, 0.4248], ["O", 0.9658, 0.3101, 0.743], ["O", 0.8848, 0.7757, 0.232], ["Al", 0.7514, 0.1278, 0.8518], ["O", 0.4795, 0.5826, 0.464], ["O", 0.5638, 0.5343, 0.9802], ["Al", 0.3079, 0.3796, 0.9743], ["O", 0.4604, 0.7652, 0.3353], ["O", 0.3682, 0.2887, 0.3557], ["O", 0.4886, 0.0768, 0.4292], ["Al", 0.7624, 0.3093, 0.4106], ["Al", 0.2673, 0.9871, 0.1676], ["O", 0.5427, 0.8278, 0.5317], ["O", 0.2189, 0.883, 0.2543], ["Al", 0.45, 0.3189, 0.7238], ["Mg", 0.6689, 0.4016, 0.6215], ["O", 0.7988, 0.2356, 0.9443], ["Mg", 0.3381, 0.2772, 0.1867], ["O", 0.818, 0.3628, 0.5482], ["Mg", 0.8907, 0.3637, 0.8889], ["Mg", 0.2878, 0.0826, 0.6467], ["O", 0.2797, 0.7589, 0.4606], ["Al", 0.3132, 0.0267, 0.9582], ["Al", 0.7061, 0.5058, 0.0197], ["Al", 0.7946, 0.7734, 0.3537], ["O", 0.8724, 0.0113, 0.2767], ["O", 0.3864, 0.4174, 0.0972], ["O", 0.5801, 0.2532, 0.0542], ["O", 0.4005, 0.3058, 0.8719], ["Mg", 0.076, 0.5482, 0.9624], ["O", 0.779, 0.1531, 0.1662], ["O", 0.044, 0.1098, 0.3487], ["O", 0.9925, 0.8782, 0.7659], ["Al", 0.0827, 0.308, 0.0919], ["Al", 0.5897, 0.5167, 0.8208], ["O", 0.2247, 0.2835, 0.0496], ["Al", 0.7584, 0.973, 0.5383], ["Mg", 0.8046, 0.913, 0.0399], ["O", 0.7526, 0.6066, 0.1213], ["O", 0.1918, 0.0412, 0.0487], ["O", 0.5904, 0.3686, 0.7627], ["Mg", 0.0726, 0.5354, 0.2284], ["O", 0.892, 0.2827, 0.325], ["Mg", 0.0821, 0.7859, 0.1802], ["O", 0.2071, 0.6133, 0.7117], ["O", 0.693, 0.666, 0.3304], ["O", 0.426, 0.1767, 0.6679], ["O", 0.5362, 0.8992, 0.7729], ["O", 0.0487, 0.8668, 0.4184], ["O", 0.1106, 0.1122, 0.656], ["O", 0.8594, 0.7568, 0.9834], ["O", 0.615, 0.5675, 0.6647], ["Al", 0.3049, 0.6001, 0.8263], ["Al", 0.725, 0.0583, 0.2733], ["Al", 0.4626, 0.5598, 0.6349], ["O", 0.0512, 0.3206, 0.5004], ["Al", 0.7075, 0.5181, 0.2377], ["O", 0.4327, 0.0982, 0.9963], ["O", 0.5999, 0.3137, 0.4949], ["Mg", 0.5539, 0.915, 0.3804], ["O", 0.3592, 0.9067, 0.061], ["O", 0.0077, 0.1788, 0.1139], ["O", 0.3684, 0.6664, 0.1182], ["O", 0.2593, 0.077, 0.4723], ["O", 0.1483, 0.6656, 0.2835], ["Al", 0.046, 0.0648, 0.0155], ["Al", 0.5954, 0.1613, 0.4847], ["O", 0.5506, 0.5385, 0.2254], ["Mg", 0.8287, 0.6533, 0.8532], ["Al", 0.8744, 0.6853, 0.112], ["Mg", 0.4512, 0.3934, 0.4516], ["Al", 0.3026, 0.7654, 0.0228], ["Mg", 0.5197, 0.982, 0.096]]}, "run_times": ["r²SCAN and HSE06 on the channel's crystal in our DFT code (4 atoms): 11 s on 16 vCPUs (Intel Xeon).", "melt, quench and vibrations of the glass with PET-MAD, 6 runs (131 atoms): 1,795 to 3,274 s each on 4 vCPUs (AMD EPYC, Intel Xeon).", "r²SCAN relaxation of the glass in our DFT code, 6 runs (131 atoms): 74 to 202 s each on 16 vCPUs (AMD EPYC, Intel Xeon).", "levels of the glass in our DFT code, once with HSE06 and twice with dielectric-dependent PBE0, 6 runs (131 atoms): 227 to 406 s each on 16 vCPUs (AMD EPYC).", "melt and quench of the insulator on the channel with PET-MAD, 10 runs (308 atoms): 915 to 2,084 s each on 16 vCPUs (AMD EPYC, Intel Xeon).", "r²SCAN relaxation of the stack in our DFT code, 10 runs (398 atoms): 268 to 1,074 s each on 16 vCPUs (AMD EPYC, Intel Xeon)."]}